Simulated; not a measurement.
{"formula": "Sc3InS6", "space_group": "R3", "property": "point defect", "of": {"defect": "Mg on Sc's site", "site": ["Sc", "3a", 0, 0, 0]}, "method": {"name": "r²SCAN supercell at one k-point, searched from several starting structures in PBEsol, corrected for its size, and set against HSE06's band edges", "program": "VASP 6.6.1, with our DFT code for the band edges and the permittivity, and pydefect 0.10.1 for the correction", "known_error": "Twenty-four acceptors' levels were 0.26 eV from measured ones on average, and mostly too deep; formation energies were 0.5 eV off for Schottky and Frenkel pairs, nearly all in halides, and a like calculation of neutral oxygen vacancies was 0.8 eV off."}, "notes": ["This Mg has no valence electron left to give once the defect's charge is −1, so at +3 the further holes are on the host's atoms. Only the nearest neighbours are listed, so longer bonds may be left out. HSE06 often makes so wide a gap too narrow, by a few tenths of an eV or, in the widest, by over 2 eV, so levels may lie further from one edge or both than is given, and one just inside the true gap may be missed. The edges' error also passes into the formation energies of charged states, and of those with a shallow or localised carrier.", "The remaining notes are on the crystal's structure and ground state.", "The gap in r²SCAN is typically 20 to 30% too narrow, by our tests."], "caution": "Some of these results are doubtful; see the notes after them.", "structure": {"cell": {"a": 6.495, "c": 17.626}, "sites": [["Sc", "3a", 0, 0, 0], ["Sc", "3a", 0, 0, 0.1958], ["Sc", "3a", 0, 0, 0.5049], ["In", "3a", 0, 0, 0.7017], ["S", "9b", 0.0015, 0.69, 0.5972], ["S", "9b", 0.0107, 0.3102, 0.0975]], "relaxed_in": "r²SCAN", "starting_structure": "a calculated one from the Alexandria database"}, "values": {"host_band_gap_eV": 2.4, "stable_charges": [3, -1], "further_charges_may_be_stable": true, "transition_levels": [{"charges": "+3/-1", "above_valence_band_eV": 0.34, "below_conduction_band_eV": 2.07}], "formation_energy_with_fermi_level_at_valence_band_top_eV": {"+3": 0.1, "+1": 1.22, "-1": 1.44}, "formation_energy_with_fermi_level_in_mid_gap_eV": 0.24, "growth_for_these_energies": {"favours_the_defect": "most", "chemical_potentials_from_elements_at_0_K_eV": {"Mg": -3.49, "Sc": -5.49}, "in_equilibrium_with": ["the phases into which the crystal would decompose, in its place", "elemental S", "solid In₂S₃ from the Materials Project", "solid Sc₂S₃ from the Materials Project", "solid MgIn₂S₄ from the Materials Project"]}}, "ground_state": {"method": "r²SCAN", "program": "our DFT code", "energy_above_hull_meV_per_atom": 45, "magnetic_order": "none"}, "notes_on_the_results": {"notes": ["Charges from +3 to −1 were calculated, in a supercell of 50 atoms whose images lie 9.5 Å apart. There, at one mean-value k-point, away from Γ, VASP relaxed 23 defect structures with PBEsol, and then, with r²SCAN, the best at each charge that the defect held. A relaxation stops, often at its first step in the second functional, once it is predicted to gain under 4 meV more in the first or 8 meV in the second, and that gain is counted. One that runs out of steps may have up to 50 meV left. The size correction (after Kumagai and Oba) uses a static permittivity of 20 to 23 by axis. Of three sites it is on the one that is lowest at a charge of −1, by 0.11 and 0.15 eV in PBEsol. Its other charges were started only there, and on another site its levels may differ.", "Aligned by the mean electrostatic potential, HSE06's valence-band top lies 0.33 eV below r²SCAN's, and its conduction-band bottom 0.28 eV above r²SCAN's, whose gap is 1.80 eV with the supercell's settings. Unless it is said below, a deep level stays put while those edges move, so its depth changes by that edge's shift.", "The level (+3/−1) is where those two charges cross, but the charge +2 may be stable between them, since its electron might trap itself in so polar a crystal, and no distortion that would trap it was calculated. Whatever that state's energy, the charges +3 and +1 cross 0.56 eV above the valence-band top and 1.84 eV below the conduction-band bottom. The charge of −1 may not be stable at all, since the state at a charge of +2 may lie lower.", "At a charge of −1, it has 6 S at 2.53 to 2.65 Å, where Sc had 6 S at 2.55 to 2.62 Å. At a charge of +3, it has 5 S at 2.41 to 2.65 Å, where Sc had 6 S at 2.55 to 2.62 Å (of which 1 S is now 3.04 Å away), and lies 0.4 Å off the site, and one S atom has moved 2.2 Å off its site, and two S have formed a bond of 2.09 Å.", "At a charge of +1 it or the atoms near it can rearrange, but the best such structure that was found misses being stable by 0.44 eV where it comes nearest: it has 6 S at 2.40 to 2.74 Å, where Sc had 6 S at 2.55 to 2.62 Å, and lies 0.4 Å off the site, and one S atom has moved 1.5 Å off its site, and two S have formed a bond of 2.10 Å.", "These energies put the crystal 45 meV per atom above its competing phases of other formulas, so it is taken as level with them, which narrows the chemical potentials' range or fixes them.", "These further numbers aren't settled. A state at a charge of +2 isn't counted, since this method can't put a further, loosely held hole on the same footing as the trapped first one. If it is counted, then by r²SCAN's own states, at +3, +2, +1 and −1, without the trapped one, (+3/−1) lies 0.34 eV above the valence-band top, and the metastable (+3/+2) lies 0.66 eV above the valence-band top. A carrier in a wide orbital is counted from its band edge there, and moves with it from r²SCAN to HSE06. The energy of so spread a hole depends on the cell. At its one k-point, the perfect crystal's highest filled level lies 0.22 eV below the valence-band top. The distortion that traps the hole costs 0.47 eV, so that its light would peak at 1.80 eV.", "With the Fermi level at the valence-band top, the formation energy is 1.31 eV at a charge of 0. By these runs that charge is never stable.", "With the Fermi level less than 0.96 eV below the conduction-band bottom its energy is below zero, so it would form until it had pushed the Fermi level back."]}, "run_times": {"this_property": ["Our DFT code, r²SCAN single point (10 atoms, 50 k-points): 7 s on 4 vCPUs (Intel Xeon 6975P-C).", "Our DFT code, HSE06 single point with band energies (10 atoms, 50 k-points, bands at 2 k-points): 57 s on 16 vCPUs (AMD EPYC).", "Our DFT code, r²SCAN single point with band energies (10 atoms, 98 k-points, bands at 4 k-points): 12 s on 4 vCPUs (Intel Xeon Platinum 8259CL).", "Our DFT code, r²SCAN DFPT Γ-point phonons, permittivity and Born charges with their ground state (10 atoms, 81 k-points, further k-points of its own for the field's response): 5 s on one H100 GPU.", "pydefect, finite-size charge corrections, 31 runs: 2 to 4 s each on 4 vCPUs (AMD EPYC), summing to 80 s.", "Its runs, timed or not, include those on the perfect crystal, and any on an element, but not those behind its hull of competing phases."]}}